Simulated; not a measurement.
{"formula": "CaFe(NO)(CN)5·4H2O", "space_group": "P-1", "property": "effective masses", "method": {"name": "r²SCAN+rVV10 without spin–orbit coupling or phonons, as the bare bands' conductivity masses, averaged over each edge's carriers at 300 K", "program": "The DFT code and BoltzTraP2 26.3.1"}, "notes": ["A carrier's mass is the harmonic mean over directions.", "The distance to the next band is the least at one k-point, among the states within 0.1 eV of the edge.", "A density-of-states mass gives the effective density of states at 300 K, and can lie under the conductivity mass where a band isn't parabolic.", "Values are capped at 50 mₑ. A heavier mass is only rough, and the interpolation's noise can make it far too light.", "Coordinates of k are in the reciprocal axes of the conventional cell.", "The remaining notes are on the crystal's structure and ground state.", "The gap in r²SCAN+rVV10 is typically 20 to 30% too narrow, by our tests."], "caution": "Some of these results are doubtful; see the notes after them.", "values": {"electron_mass_mₑ": "over 50", "electron_masses_by_direction_mₑ": {"at 2° from b": "over 50", "at 12° from the normal to the ab plane": "over 50", "at 17° from a": "over 50"}, "electron_mass_within_layers_mₑ": "over 50", "electron_density_of_states_mass_mₑ": 27, "effective_density_of_conduction_states_at_300_K_per_cm3": 3.6e+21, "conduction_bottom_at": "Γ", "distance_to_the_next_conduction_band_eV": 0.0, "hole_mass_mₑ": 10, "hole_masses_by_direction_mₑ": {"along a": 3.4, "at 10° from the normal to the ac plane": "over 50", "at 2° from the normal to the ab plane": "over 50"}, "hole_mass_within_layers_mₑ": 6.8, "hole_density_of_states_mass_mₑ": 15, "effective_density_of_valence_states_at_300_K_per_cm3": 1.5e+21, "valence_top_at": "zone-boundary point k = (0.5, 0, 0)", "distance_to_the_next_valence_band_eV": 0.0}, "structure": {"cell": {"a": 7.566, "b": 8.879, "c": 9.907, "alpha": 77.96, "beta": 68.12, "gamma": 78.92}, "sites": [["Ca", "2i", 0.0652, 0.2549, 0.2322], ["Fe", "2i", 0.3825, 0.2081, 0.6628], ["C", "2i", 0.1738, 0.3721, 0.6884], ["C", "2i", 0.2199, 0.0602, 0.6803], ["C", "2i", 0.2846, 0.1647, 0.8725], ["C", "2i", 0.4204, 0.9556, 0.3184], ["C", "2i", 0.4711, 0.6575, 0.3077], ["O", "2i", 0.0314, 0.7568, 0.5096], ["O", "2i", 0.1389, 0.6368, 0.9045], ["O", "2i", 0.3034, 0.7878, 0.0308], ["O", "2i", 0.3379, 0.3868, 0.1012], ["O", "2i", 0.4796, 0.7329, 0.6424], ["N", "2i", 0.0526, 0.4758, 0.709], ["N", "2i", 0.121, 0.9683, 0.6958], ["N", "2i", 0.2247, 0.1367, -0.0002], ["N", "2i", 0.301, 0.0527, 0.3013], ["N", "2i", 0.3793, 0.5831, 0.2828], ["N", "2i", 0.4644, 0.2433, 0.4813], ["H", "2i", 0.0175, 0.8495, 0.4412], ["H", "2i", 0.104, 0.6762, 0.4512], ["H", "2i", 0.1806, 0.6973, 0.957], ["H", "2i", 0.1888, 0.5306, 0.93], ["H", "2i", 0.2804, 0.9, 0.0269], ["H", "2i", 0.2882, 0.7442, 0.1322], ["H", "2i", 0.3597, 0.4538, 0.1586], ["H", "2i", 0.4592, 0.3214, 0.0612]], "relaxed_in": "r²SCAN+rVV10", "starting_structure": "a measured one from the Crystallography Open Database"}, "ground_state": {"method": "r²SCAN+rVV10", "program": "dft", "energy_above_hull_meV_per_atom": 318, "magnetic_order": "none"}, "notes_on_the_results": {"notes": ["The conduction band comes within 0.02 eV of its bottom at the zone-boundary point k = (0.5, 0, 0.5) too.", "Electrons, whose edge lies at Γ: 73 mₑ at 2° from b, 460 at 12° from the normal to the ab plane and 1000 at 17° from a, with a harmonic mean of 180. Within the layers the mass runs from 73 mₑ along b to 990 at 12° from a, with a harmonic mean of 140. Their band comes within 0.02 eV of that edge at the zone-boundary point k = (0.5, 0, 0.5), where the gap counts as direct. Their density-of-states mass, with all bands and valleys, is 27.3 mₑ. At the edge's own wavevector, the next band lies 0.04 eV higher. Among the states within 0.1 eV of the edge, that vertical distance falls to zero.", "The valence band comes within 0.02 eV of its top at the zone-boundary point k = (0.5, 0, 0.5) too.", "Holes, whose edge lies at the zone-boundary point k = (0.5, 0, 0): 3.39 mₑ along a, 560 at 10° from the normal to the ac plane and 3300 at 2° from the normal to the ab plane, with a harmonic mean of 10.1. Within the layers the mass runs from 3.39 mₑ along a to 560 at 9° from the normal to the ac plane, with a harmonic mean of 6.75, or 6.36 with the heavier counted as 50. Their band comes within 0.02 eV of that edge at the zone-boundary point k = (0.5, 0, 0.5), where the gap counts as direct. Their density-of-states mass, with all bands and valleys, is 15.0 mₑ. At the edge's own wavevector, the next band lies 0.02 eV lower. Among the states within 0.1 eV of the edge, that vertical distance falls to zero.", "The remaining notes are on the crystal's structure and ground state.", "Its volume ends 7% smaller than in the measured structure from which it began. The calculation leaves out thermal and zero-point expansion."], "on_the_method": {"known_error": "We have no test on bands as narrow as its electrons' and holes', whose masses depend strongly on the functional, and whose real carriers often hop as small polarons."}}, "run_times": {"this_property": ["r²SCAN+rVV10 single point with band energies, 4 runs (52 atoms, 18 k-points): from 17 s (bands at 50 k-points) to 51 s (bands at 320 k-points) on 16 vCPUs (AMD EPYC), summing to 2.5 min.", "BoltzTraP2, band interpolation and Boltzmann transport (52 atoms, 6 bands, 238 irreducible k-points): 2 s on 4 vCPUs (AMD EPYC).", "Together these used 40 vCPU-minutes."]}}